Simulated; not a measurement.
{"formula": "YMgZnGa", "space_group": "F-43m", "property": "plasma frequency and Fermi velocity", "method": {"name": "r²SCAN", "program": "The DFT code and BoltzTraP2 26.3.1", "known_error": "In our tests on 28 metals, its plasma frequencies missed the measured ones by 13% in the median and were mostly too high, most of all in the magnets Fe and FeSn, at 1.7 and 2.6 times the measured."}, "notes": ["BoltzTraP2 interpolated the bands from 3864 irreducible k-points. The sums over the Fermi surface are at 300 K, without spin–orbit coupling. The plasma frequency is Drude's, unscreened. All electrons are taken to have one mean free path λ, which isn't calculated. Correlations that make electrons heavier are left out."], "structure": {"cell": {"a": 6.835}, "sites": [["Y", "4a", 0, 0, 0], ["Mg", "4b", 0.5, 0.5, 0.5], ["Zn", "4c", 0.25, 0.25, 0.25], ["Ga", "4d", 0.75, 0.75, 0.75]], "relaxed_in": "r²SCAN", "starting_structure": "a calculated one from the Alexandria database"}, "values": {"plasma_frequency_eV": 4.35, "rms_fermi_velocity_1e5_m_per_s": 7.93, "resistivity_times_mean_free_path_1e-16_ohm_m2": 21.4}, "ground_state": {"method": "r²SCAN", "program": "dft", "energy_above_hull_meV_per_atom": 93, "magnetic_order": "none"}, "notes_on_the_results": {"notes": ["On their own k-mesh, these sums have 0.23 states per eV and atom at the Fermi level."]}, "run_times": {"this_property": ["r²SCAN single point with band energies, 9 runs (4 atoms, 8×8×8 k-mesh): from 8 s (bands at 45 k-points) to 20 s (bands at 560 k-points) on 4 vCPUs (AMD EPYC), summing to 2.2 min.", "r²SCAN single point with band energies, 2 runs (4 atoms, 8×8×8 k-mesh): 13 s (bands at 1,440 k-points) and 32 s (bands at 3,864 k-points) on 16 vCPUs (AMD EPYC).", "BoltzTraP2, band interpolation and Boltzmann transport, 5 runs (4 atoms, 3 bands): from 7 s (45 irreducible k-points) to 27 s (1,440 irreducible k-points) on 4 vCPUs (AMD EPYC), summing to 59 s.", "BoltzTraP2, band interpolation and Boltzmann transport (4 atoms, 3 bands, 3,864 irreducible k-points): 3.5 min on 32 vCPUs (AMD EPYC).", "Together these used 2.3 vCPU-hours."]}}